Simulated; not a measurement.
{"material": "amorphous SiO₂/largely crystalline HfO₂ with an oxide layer of 50% Be and 50% V", "family": "dipole layers between amorphous silica and largely crystalline hafnia", "design": {"dopant": "V", "codopant": "Be", "share": 50}, "added_cations_1e14_per_cm2": {"Be": 3.63, "V": 3.63}, "method": "Learned potentials made this structure. NEP89 quenched the two films, and PET-MAD relaxed them, and then, with every mass set to 25 u, melted the middle of the stack at 5000 K, held it at 3200 K for 4.5 ps, cooled it to 1400 K in 9 ps and then to 100 K, and relaxed it. r²SCAN at 500 eV (PAW, Γ point, dipole correction) then relaxed it for up to 12 steps, towards 0.12 eV/Å. Atoms tagged 0 stayed where the potentials put them, and those tagged 2 moved as one body. The undoped stacks' and crystalline oxides' values were calculated beforehand in the DFT code, with the same PAW files. A threshold shift is the vacuum step of a blank, which is the same stack with a layer of HfO₂, less this stack's.", "check_against_measurements": "This method missed its check: for six elements, differences between mean shifts were 0.32 V off, where 0.25 was allowed and predicting no change gives 0.44. That supports a large change's direction, and not its size. The other quantities are unchecked. No measured shift was compared for Be. No measured shift was compared for V.", "limits": "There is no silicon channel, gate metal or fixed charge, and the layer was put at the interface by hand. The potentials have no explicit long-range electrostatics. PET-MAD's energies favour large dipoles more than r²SCAN's do, so it probably exaggerates differences between layers. The slab's free faces can set its gap. The melt's height is fixed by an assumed volume for each oxide, which the added thickness mostly repeats.", "note": "This is one small glass. Its step scatters from glass to glass by 0.6 to 1.2 V, depending on the layer, so only the mean of many is a prediction. A state's shares are as the DFT code divides it among the atoms, and another division would give other shares.", "zero_of_the_shifts": "The blank only adds HfO₂ to HfO₂, which should shift nothing, yet its vacuum step lies 0.26 ± 0.05 V from that of the stack with no layer, for an unknown cause. So the zero of these shifts is unsure by about that much, and those from the blank were mostly more negative than the measured ones.", "threshold_shift_of_all_cells_V": {"mean": 0.004, "standard_error": 0.084, "cells": 123, "mean_from_the_stack_with_no_layer": 0.261}, "r2SCAN": {"vacuum_step_hafnia_less_silica_eV": -1.371, "slab_gap_eV": 1.951, "highest_filled_state_shares": {"Si": 0.0, "O": 0.95, "Hf": 0.05, "V": 0.0, "Be": 0.0}, "lowest_empty_state_shares": {"Si": 0.0, "O": 0.23, "Hf": 0.03, "V": 0.74, "Be": 0.0}, "threshold_shift_V": -0.025, "largest_force_left_eV_per_angstrom": 0.109, "dopants": {"Be": {"effective_coordination_number": 3.33, "oxygen_bond_angstrom": 1.578, "share_of_its_oxygens_on_Si": 0.38, "share_of_its_oxygens_on_Hf": 0.77}, "V": {"effective_coordination_number": 3.91, "oxygen_bond_angstrom": 1.72, "share_of_its_oxygens_on_Si": 0.07, "share_of_its_oxygens_on_Hf": 0.64}}, "Si_O_Si_bridges": 42, "oxygens_on_one_Si": 12, "O_O_bonds": 0}, "structure_from_the_learned_potentials": {"cell_angstrom": [10.5, 10.5, 28.0], "elements": "Si O O Si O O O O O O O O O O Si O O O O Si O Si O Si O O O Si O O Si O Si Si O O O O O Si O O Si Si Si Si Si O O O O O O Si Si O O O Si Si Si Si O O O O O O Si Si O O O O Hf O O Hf Hf O O Hf O O O O O Hf Hf O O Hf Hf O O Hf O O O O O Hf O O O Hf Hf Hf O O Hf O O O Hf O O O O O O O O Hf O Hf Hf Hf Hf O O O O O O O O Hf Hf Hf Hf O O O V O O O O O O Be V O Be V Be V O O O O O O O Be", "tags": "1001111100110100100000001010110110011001000101000001100100111100111110012212212222211111122211212111212122211212122211221122112121112212122211111111111111111111111111", "positions_angstrom": [[4.936, 5.313, 9.597], [6.033, 1.217, 6.089], [3.886, 8.082, 8.404], [2.774, 4.768, 15.594], [1.027, 1.12, 11.648], [1.526, 6.168, 11.669], [10.186, 0.273, 9.602], [7.552, 3.613, 14.598], [4.447, 2.524, 7.815], [1.002, 2.716, 5.052], [4.409, 8.169, 12.349], [7.376, 1.904, 10.593], [8.086, 0.843, 7.774], [1.631, 7.427, 9.544], [3.244, 1.565, 8.345], [6.092, 9.52, 7.621], [2.154, 4.783, 14.156], [9.304, 9.105, 7.823], [6.905, 5.936, 5.817], [1.547, 9.244, 5.655], [5.449, 5.414, 8.068], [9.769, 4.477, 8.284], [0.288, 3.91, 7.184], [2.596, 6.413, 5.778], [6.364, 0.244, 12.311], [10.462, 9.365, 5.376], [7.775, 9.95, 9.973], [6.982, 0.121, 6.791], [8.855, 9.047, 14.565], [5.922, 4.058, 10.059], [2.14, 1.703, 5.666], [1.968, 3.598, 11.713], [3.585, 8.302, 13.72], [4.805, 9.402, 8.592], [7.857, 9.764, 5.722], [8.674, 3.672, 9.223], [2.003, 8.102, 13.397], [8.753, 5.523, 7.594], [1.642, 5.239, 5.18], [2.313, 2.076, 11.389], [5.622, 3.816, 5.916], [9.032, 7.354, 5.76], [8.516, 5.862, 6.03], [7.584, 0.438, 11.281], [4.952, 2.414, 6.264], [10.47, 0.012, 11.206], [9.152, 8.893, 6.188], [4.192, 6.049, 5.759], [2.104, 0.169, 5.114], [2.278, 7.878, 5.073], [9.487, 4.816, 5.169], [2.789, 1.928, 9.827], [0.545, 9.002, 11.448], [5.515, 5.344, 6.432], [2.284, 7.912, 8.156], [5.269, 9.227, 10.138], [2.138, 6.531, 7.334], [2.01, 1.713, 7.303], [8.85, 10.311, 8.811], [0.867, 7.66, 12.331], [1.728, 5.834, 10.009], [7.449, 3.48, 10.304], [3.814, 0.082, 8.182], [1.738, 9.137, 7.259], [0.417, 5.081, 9.376], [9.058, 0.284, 11.998], [3.265, 5.234, 9.729], [3.474, 1.43, 12.322], [5.568, 8.02, 11.218], [0.465, 4.179, 5.594], [3.65, 2.209, 5.317], [0.082, 8.211, 17.559], [7.344, 10.16, 22.882], [2.096, 3.149, 22.899], [5.958, 8.508, 18.389], [2.096, 10.154, 22.887], [4.539, 6.646, 22.948], [2.028, 8.499, 18.653], [5.968, 3.149, 21.408], [9.783, 3.153, 22.945], [7.343, 3.157, 22.875], [0.723, 10.155, 21.415], [9.785, 6.656, 22.939], [2.763, 8.64, 16.753], [9.387, 2.918, 15.921], [6.076, 10.443, 19.28], [4.49, 1.686, 15.424], [5.893, 6.204, 15.487], [2.282, 4.92, 18.557], [2.096, 6.656, 22.898], [4.539, 3.144, 22.943], [0.725, 3.156, 21.424], [4.817, 3.274, 17.022], [3.524, 9.947, 18.835], [10.108, 4.904, 21.13], [4.937, 1.051, 13.485], [2.132, 8.402, 20.936], [0.925, 10.201, 19.312], [5.573, 2.969, 12.969], [6.514, 8.047, 14.842], [7.38, 8.404, 20.931], [3.634, 0.001, 16.364], [10.107, 8.405, 21.124], [5.531, 9.784, 16.806], [2.135, 4.907, 20.942], [8.638, 8.404, 22.512], [3.388, 1.397, 22.521], [7.578, 1.696, 18.861], [7.28, 0.875, 14.791], [7.382, 4.912, 20.926], [7.472, 9.493, 15.864], [4.539, 10.147, 22.946], [6.667, 2.294, 17.012], [9.785, 10.154, 22.938], [8.635, 1.404, 22.51], [7.379, 1.405, 20.924], [3.232, 6.855, 19.021], [5.984, 6.56, 19.297], [10.107, 1.408, 21.126], [4.852, 1.398, 21.124], [2.423, 6.02, 16.617], [1.292, 3.188, 19.18], [4.857, 4.9, 21.133], [3.388, 8.396, 22.521], [4.919, 7.089, 17.137], [7.386, 4.842, 18.821], [8.635, 4.904, 22.513], [1.971, 1.336, 18.693], [5.97, 10.15, 21.413], [6.168, 3.104, 19.299], [6.51, 4.873, 17.012], [10.118, 5.464, 16.651], [2.132, 1.409, 20.936], [4.856, 8.398, 21.13], [8.084, 6.075, 15.027], [7.345, 6.656, 22.892], [7.631, 8.409, 17.529], [0.726, 6.655, 21.421], [5.974, 6.65, 21.418], [3.391, 4.898, 22.526], [8.145, 7.588, 13.508], [3.882, 9.826, 14.342], [1.871, 0.756, 16.856], [4.235, 4.649, 18.436], [10.086, 6.669, 17.911], [6.109, 5.63, 13.438], [10.056, 4.626, 13.964], [7.85, 4.195, 11.745], [8.445, 0.654, 17.121], [7.024, 8.019, 11.915], [3.992, 7.182, 14.821], [4.592, 6.215, 18.525], [9.175, 4.651, 15.252], [8.681, 6.4, 18.805], [1.822, 4.728, 12.686], [7.992, 1.885, 15.945], [3.414, 7.299, 16.329], [6.763, 4.098, 13.133], [0.828, 6.408, 19.148], [2.585, 3.6, 16.76], [8.676, 3.274, 18.793], [4.443, 4.643, 15.495], [5.381, 6.596, 10.457], [9.965, 7.137, 12.871], [4.044, 1.698, 18.179], [4.621, 0.524, 19.026]]}, "structure_after_r2SCAN": {"cell_angstrom": [10.5, 10.5, 28.0], "elements": "Si O O Si O O O O O O O O O O Si O O O O Si O Si O Si O O O Si O O Si O Si Si O O O O O Si O O Si Si Si Si Si O O O O O O Si Si O O O Si Si Si Si O O O O O O Si Si O O O O Hf O O Hf Hf O O Hf O O O O O Hf Hf O O Hf Hf O O Hf O O O O O Hf O O O Hf Hf Hf O O Hf O O O Hf O O O O O O O O Hf O Hf Hf Hf Hf O O O O O O O O Hf Hf Hf Hf O O O V O O O O O O Be V O Be V Be V O O O O O O O Be", "tags": "1001111100110100100000001010110110011001000101000001100100111100111110012212212222211111122211212111212122211212122211221122112121112212122211111111111111111111111111", "positions_angstrom": [[4.94, 5.324, 9.592], [6.033, 1.217, 6.089], [3.886, 8.082, 8.404], [2.829, 4.859, 15.515], [1.032, 1.161, 11.645], [1.537, 6.204, 11.646], [10.192, 0.322, 9.576], [7.642, 3.691, 14.507], [4.447, 2.524, 7.815], [1.002, 2.716, 5.052], [4.426, 8.187, 12.284], [7.349, 1.912, 10.556], [8.086, 0.843, 7.774], [1.624, 7.428, 9.538], [3.244, 1.565, 8.345], [6.092, 9.52, 7.621], [2.189, 4.864, 14.09], [9.304, 9.105, 7.823], [6.905, 5.936, 5.817], [1.547, 9.244, 5.655], [5.449, 5.414, 8.068], [9.769, 4.477, 8.284], [0.288, 3.91, 7.184], [2.596, 6.413, 5.778], [6.366, 0.259, 12.275], [10.462, 9.365, 5.376], [7.796, 9.954, 9.959], [6.982, 0.121, 6.791], [8.899, 9.135, 14.449], [5.93, 4.074, 10.062], [2.14, 1.703, 5.666], [1.917, 3.657, 11.668], [3.607, 8.377, 13.64], [4.805, 9.402, 8.592], [7.857, 9.764, 5.722], [8.678, 3.641, 9.184], [2.026, 8.176, 13.331], [8.753, 5.523, 7.594], [1.642, 5.239, 5.18], [2.291, 2.139, 11.363], [5.622, 3.816, 5.916], [9.032, 7.354, 5.76], [8.516, 5.862, 6.03], [7.589, 0.455, 11.249], [4.952, 2.414, 6.264], [10.476, 0.063, 11.179], [9.152, 8.893, 6.188], [4.192, 6.049, 5.759], [2.104, 0.169, 5.114], [2.278, 7.878, 5.073], [9.487, 4.816, 5.169], [2.772, 1.957, 9.812], [0.552, 9.052, 11.392], [5.515, 5.344, 6.432], [2.284, 7.912, 8.156], [5.282, 9.26, 10.125], [2.138, 6.531, 7.334], [2.01, 1.713, 7.303], [8.864, 10.321, 8.797], [0.893, 7.714, 12.272], [1.732, 5.833, 9.998], [7.454, 3.48, 10.262], [3.814, 0.082, 8.182], [1.738, 9.137, 7.259], [0.41, 5.09, 9.377], [9.063, 0.334, 11.965], [3.273, 5.243, 9.729], [3.482, 1.548, 12.287], [5.594, 8.039, 11.174], [0.465, 4.179, 5.594], [3.65, 2.209, 5.317], [0.168, 8.332, 17.372], [7.411, 10.31, 22.745], [2.163, 3.299, 22.762], [6.028, 8.649, 18.268], [2.163, 10.304, 22.75], [4.606, 6.796, 22.811], [2.084, 8.628, 18.533], [6.035, 3.299, 21.271], [9.85, 3.303, 22.808], [7.41, 3.307, 22.738], [0.79, 10.305, 21.278], [9.852, 6.806, 22.802], [2.84, 8.74, 16.65], [9.489, 3.026, 15.8], [6.124, 10.594, 19.143], [4.555, 1.782, 15.335], [5.938, 6.298, 15.388], [2.351, 5.057, 18.466], [2.163, 6.806, 22.761], [4.606, 3.294, 22.806], [0.792, 3.306, 21.287], [4.887, 3.39, 16.95], [3.584, 10.079, 18.707], [10.175, 5.054, 20.993], [4.96, 1.149, 13.411], [2.199, 8.552, 20.799], [0.998, 10.336, 19.178], [5.644, 3.04, 12.904], [6.573, 8.131, 14.763], [7.447, 8.554, 20.794], [3.678, 0.103, 16.246], [10.174, 8.555, 20.987], [5.586, 9.896, 16.678], [2.202, 5.057, 20.806], [8.705, 8.554, 22.376], [3.455, 1.547, 22.384], [7.622, 1.83, 18.72], [7.363, 0.997, 14.666], [7.449, 5.062, 20.789], [7.515, 9.619, 15.728], [4.606, 10.297, 22.809], [6.737, 2.422, 16.863], [9.852, 10.304, 22.801], [8.702, 1.554, 22.372], [7.446, 1.555, 20.787], [3.311, 7.001, 18.916], [6.065, 6.697, 19.166], [10.174, 1.558, 20.988], [4.919, 1.548, 20.987], [2.501, 6.126, 16.527], [1.334, 3.333, 19.075], [4.924, 5.05, 20.996], [3.455, 8.546, 22.384], [4.99, 7.204, 17.031], [7.456, 4.982, 18.693], [8.702, 5.054, 22.376], [2.022, 1.49, 18.557], [6.036, 10.3, 21.276], [6.22, 3.25, 19.143], [6.588, 4.992, 16.892], [10.257, 5.572, 16.481], [2.199, 1.559, 20.799], [4.922, 8.548, 20.993], [8.169, 6.14, 14.917], [7.412, 6.806, 22.755], [7.707, 8.585, 17.424], [0.793, 6.805, 21.284], [6.041, 6.8, 21.281], [3.458, 5.048, 22.389], [8.187, 7.657, 13.424], [3.906, 9.908, 14.234], [1.938, 0.874, 16.733], [4.299, 4.792, 18.332], [10.18, 6.789, 17.721], [6.2, 5.721, 13.346], [10.126, 4.691, 13.792], [7.919, 4.21, 11.678], [8.514, 0.789, 17.008], [7.058, 8.066, 11.84], [4.043, 7.27, 14.737], [4.661, 6.354, 18.413], [9.28, 4.737, 15.109], [8.759, 6.528, 18.588], [1.774, 4.791, 12.645], [8.077, 2.008, 15.822], [3.494, 7.396, 16.247], [6.833, 4.174, 13.057], [0.888, 6.564, 19.006], [2.646, 3.701, 16.688], [8.725, 3.4, 18.66], [4.496, 4.74, 15.406], [5.402, 6.613, 10.428], [9.997, 7.179, 12.805], [4.093, 1.84, 18.099], [4.667, 0.654, 18.902]]}, "run_times": ["melt and quench of 2 cells with the learned potential PET-MAD, 64 runs (166 atoms): 1,975 to 5,824 s each on 4 vCPUs (AMD EPYC, Intel Xeon).", "r²SCAN relaxation, 127 runs (166 atoms): 112 to 1,187 s each on 16 vCPUs (AMD EPYC, Intel Xeon).", "HSE06 single point, 4 runs (166 atoms): 580 to 856 s each on 16 vCPUs (AMD EPYC, Intel Xeon)."]}